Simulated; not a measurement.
{"formula": "Ba2MgC6O6N6", "space_group": "R-3", "property": "lattice thermal conductivity", "of": {"temperature_K": 600}, "method": {"name": "the phonons' Boltzmann equation with three-phonon, four-phonon and isotope scattering, and wave-like tunnelling between branches, on forces from r²SCAN", "program": "The DFT code, phono3py 4.13 and FourPhonon 1.3, with our own scripts for the force constants", "known_error": "In our test of r²SCAN near 300 K on 44 crystals that are bonded in three dimensions, it lay typically 13% above single crystals' measured values and 50% above polycrystals', and one in ten was off by a factor of 2."}, "notes": ["The conductivity is a mean over directions, for the perfect lattice as it is at 0 K, whether or not that survives to this temperature.", "The force constants were fitted to the forces in 68 randomly displaced supercells, with Born charges found by perturbation theory with r²SCAN.", "The strongest bonds set the cubic forces' share, which says little of a loosely held atom.", "The carriers' medians are weighted by the heat that each mode carries, and that of the free path needn't be the product of the other two. These medians follow whichever modes still carry the heat, so more scattering can raise them.", "Branches are counted from the lowest at each wavevector.", "The phonons' mesh has 225 wavevectors, and a listed mode's share of the heat is that of all its equivalent wavevectors together. The modes nearest Γ also stand for the longer waves that the mesh misses, so their shares, and those of the lowest frequencies, depend on the mesh.", "Tunnelling between branches is in the conductivity, and is left out of the shares of the heat and of the medians.", "The grains' walls are taken to scatter every phonon. The values by axis within one grain have the bulk crystal's tunnelling.", "Wavevectors q are in the reciprocal axes of the conventional cell.", "The remaining notes are on the crystal's structure and ground state.", "The gap in r²SCAN is typically 20 to 30% too narrow, by our tests."], "structure": {"cell": {"a": 6.986, "c": 16.975}, "sites": [["Ba", "6c", 0, 0, 0.216], ["Mg", "3a", 0, 0, 0], ["C", "18f", 0.0583, 0.2121, 0.5896], ["O", "18f", 0.0265, 0.7772, 0.0778], ["N", "18f", 0.0595, 0.219, 0.4101]], "relaxed_in": "r²SCAN", "starting_structure": "a measured one from the Crystallography Open Database"}, "values": {"conductivity_W_per_m_K": 2.0, "conductivity_by_axis_W_per_m_K": {"a": 2.2, "b": 2.2, "c": 1.5}, "isotopically_pure_conductivity_W_per_m_K": 2.0, "conductivity_in_100_nm_grains_W_per_m_K": 1.7, "conductivity_by_axis_within_one_100_nm_grain_W_per_m_K": {"a": 2.0, "b": 2.0, "c": 1.2}, "frequency_below_which_heat_is_carried_in_100_nm_grains_cm-1": {"50%": 74, "90%": 183}, "percent_of_heat_by_the_lowest_three_branches_in_100_nm_grains": 72, "lattice_thermal_diffusivity_mm2_per_s": 0.7, "isochoric_heat_capacity_MJ_per_m3_K": 2.84, "heat_carriers": {"median_free_path_nm": 14, "median_speed_km_per_s": 2.9, "median_lifetime_ps": 3.5, "percent_of_heat_capacity_that_carries_half_the_heat": 0.76}, "frequency_below_which_heat_is_carried_cm-1": {"50%": 66, "90%": 171}, "percent_of_heat_by_frequency_cm-1": {"0 to 50": 35, "50 to 75": 30, "75 to 100": 15, "100 to 125": 4, "125 to 150": 1, "150 to 175": 5, "175 to 200": 3, "200 to 225": 1, "225 to 250": 1, "over 250": 5}, "percent_of_heat_by_branch": {"1": 24, "2": 27, "3": 24, "4": 2, "5": 1, "6": 5, "7 to 63": 16}, "modes_that_carry_the_most_heat": [{"branch": 2, "at": "q = (1/5, 0, 0)", "equivalent_wavevectors": 6, "frequency_cm-1": 47, "speed_km_per_s": 3.8, "lifetime_ps": 6.3, "percent_of_heat": 5.5}, {"branch": 3, "at": "q = (1/5, 0, 0)", "equivalent_wavevectors": 6, "frequency_cm-1": 74, "speed_km_per_s": 5.1, "lifetime_ps": 3.4, "percent_of_heat": 5.3}, {"branch": 3, "at": "q = (0, 0, 1/3)", "equivalent_wavevectors": 2, "frequency_cm-1": 29, "speed_km_per_s": 4.3, "lifetime_ps": 25, "percent_of_heat": 5.1}, {"branch": 2, "at": "q = (0, 1/5, 1/3)", "equivalent_wavevectors": 6, "frequency_cm-1": 46, "speed_km_per_s": 3.7, "lifetime_ps": 7.4, "percent_of_heat": 4.9}, {"branch": 3, "at": "q = (1/5, 0, 1/3)", "equivalent_wavevectors": 6, "frequency_cm-1": 74, "speed_km_per_s": 5.2, "lifetime_ps": 3.8, "percent_of_heat": 4.9}, {"branch": 1, "at": "q = (0, 1/5, 1/3)", "equivalent_wavevectors": 6, "frequency_cm-1": 33, "speed_km_per_s": 3.0, "lifetime_ps": 8.2, "percent_of_heat": 3.5}, {"branch": 3, "at": "q = (0, 1/5, 1/3)", "equivalent_wavevectors": 6, "frequency_cm-1": 78, "speed_km_per_s": 4.8, "lifetime_ps": 3.0, "percent_of_heat": 3.4}, {"branch": 1, "at": "q = (1/5, 0, 1/3)", "equivalent_wavevectors": 6, "frequency_cm-1": 34, "speed_km_per_s": 3.0, "lifetime_ps": 7.2, "percent_of_heat": 3.2}], "heat_capacity_weighted_anharmonic_linewidth_percent_of_frequency": 3.9, "cubic_forces_at_classical_thermal_displacements_percent_of_harmonic": 16, "four_phonon_percent_of_heat_carrying_phonons_scattering": 13, "tunnelling_percent_of_conductivity": 20}, "ground_state": {"method": "r²SCAN", "program": "dft", "energy_above_hull_meV_per_atom": 2, "magnetic_order": "none"}, "notes_on_the_results": {"notes": ["The conductivity would be 16% higher without four-phonon scattering, and unchanged in the relaxation-time approximation.", "Our own correction for the longest sound waves, which phono3py's mesh samples poorly, gives 13% of the conductivity.", "Tunnelling isn't calculated again for the mean values without four-phonon scattering, with one isotope of each element and in grains, but is held at 0.40 W/(m K).", "By the fitted force constants, the lowest optical mode at Γ is 86 cm⁻¹, moving the atoms mostly along c, with 100% of its kinetic energy on Ba; and the lowest mode of the waves that double the cell, at q = (0, 0, 3/2), is 54 cm⁻¹, moving the atoms mostly perpendicular to c, with 74% of its kinetic energy on Ba.", "A separate calculation of its harmonic spectrum, by frozen waves, found no imaginary mode at its own wavevectors."]}, "run_times": {"this_property": ["Drawing of randomly displaced supercells: 2 s on 4 vCPUs (AMD EPYC).", "r²SCAN single point, 48 runs: from 7 s (105 atoms, 2 k-points) to 15 s (105 atoms, 6 k-points) on 16 vCPUs (AMD EPYC), summing to 8.1 min.", "r²SCAN single point, 24 runs: from 13 s (63 atoms, 4 k-points) to 19 s (84 atoms, 2 k-points) on 4 vCPUs (AMD EPYC), summing to 6.0 min.", "r²SCAN DFPT permittivity and Born charges with their ground state (21 atoms, 50 k-points, further k-points of its own for the field's response): 9 s on 16 vCPUs (AMD EPYC).", "phono3py and FourPhonon, phonon Boltzmann transport with three-phonon scattering and randomly sampled four-phonon processes, after a fit of force constants to given forces (21 atoms, 225 three-phonon q-points): 3.3 min on 16 vCPUs (Intel Xeon).", "Together these used 3.5 vCPU-hours."]}}